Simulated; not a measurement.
{"material": "amorphous SiO₂/largely crystalline HfO₂ with an oxide layer of 50% Eu and 50% Nb", "family": "dipole layers between amorphous silica and largely crystalline hafnia", "design": {"dopant": "Eu", "codopant": "Nb", "share": 50}, "added_cations_1e14_per_cm2": {"Eu": 3.63, "Nb": 3.63}, "method": "Learned potentials made this structure. NEP89 quenched the two films, and PET-MAD relaxed them, and then, with every mass set to 25 u, melted the middle of the stack at 5000 K, held it at 3200 K for 4.5 ps, cooled it to 1400 K in 9 ps and then to 100 K, and relaxed it. r²SCAN in VASP at 420 eV (PAW, Γ point, dipole correction) then relaxed it for up to 12 steps, towards 0.12 eV/Å. Atoms tagged 0 stayed where the potentials put them, and those tagged 2 moved as one body. A threshold shift is the vacuum step of a blank, which is the same stack with a layer of HfO₂, less this stack's. The learned potential is poor for open 4f shells, so it melted Y in place of Eu, and only the DFT relaxation tells the two apart. There Eu is trivalent, with its 4f electrons held in the core, so their levels are left out of the gap. Our DFT code has no PAW file of Eu, Gd or Yb with 4f in the core, so VASP calculated these cells. The undoped ones are our DFT code's.", "check_against_measurements": "This method missed its check: for six elements, differences between mean shifts were 0.32 V off, where 0.25 was allowed and predicting no change gives 0.44. That supports a large change's direction, and not its size. The other quantities are unchecked. No measured shift was compared for Eu. No measured shift was compared for Nb.", "limits": "There is no silicon channel, gate metal or fixed charge, and the layer was put at the interface by hand. The potentials have no explicit long-range electrostatics. PET-MAD's energies favour large dipoles more than r²SCAN's do, so it probably exaggerates differences between layers. The slab's free faces can set its gap. The melt's height is fixed by an assumed volume for each oxide, which the added thickness mostly repeats.", "note": "This is one small glass. Its step scatters from glass to glass by 0.6 to 1.2 V, depending on the layer, so only the mean of many is a prediction. A state's shares are of its weight inside VASP's PAW spheres, and another division would give other shares.", "zero_of_the_shifts": "The blank only adds HfO₂ to HfO₂, which should shift nothing, yet its vacuum step lies 0.26 ± 0.05 V from that of the stack with no layer, for an unknown cause. So the zero of these shifts is unsure by about that much, and those from the blank were mostly more negative than the measured ones. This layer's mean shift is negative from the blank and positive from the stack with no layer, so the calculation doesn't show which way it moves a threshold.", "threshold_shift_of_all_cells_V": {"mean": -0.213, "standard_error": 0.067, "cells": 127, "mean_from_the_stack_with_no_layer": 0.052}, "r2SCAN": {"vacuum_step_hafnia_less_silica_eV": -1.713, "slab_gap_eV": 3.226, "highest_filled_state_shares": {"Si": 0.01, "O": 0.88, "Hf": 0.01, "Eu": 0.1, "Nb": 0.01}, "lowest_empty_state_shares": {"Si": 0.0, "O": 0.14, "Hf": 0.02, "Eu": 0.02, "Nb": 0.82}, "threshold_shift_V": -0.308, "largest_force_left_eV_per_angstrom": 0.208, "dopants": {"Eu": {"effective_coordination_number": 5.33, "oxygen_bond_angstrom": 2.288, "share_of_its_oxygens_on_Si": 0.55, "share_of_its_oxygens_on_Hf": 0.25}, "Nb": {"effective_coordination_number": 4.55, "oxygen_bond_angstrom": 1.939, "share_of_its_oxygens_on_Si": 0.18, "share_of_its_oxygens_on_Hf": 0.47}}, "Si_O_Si_bridges": 42, "oxygens_on_one_Si": 12, "O_O_bonds": 0}, "structure_from_the_learned_potentials": {"cell_angstrom": [10.5, 10.5, 29.0], "elements": "Si O O Si O O Si O O O O O O O O O O O Si Si O Si O O O O Si Si O O Si O O Si Si O Si O Si Si O O O O Si Si O O O O O O O Si Si O O O Si Si Si O O Si O O O Si O O O Si O Hf Hf O Hf O O O Hf O O Hf O O O O O O Hf Hf Hf O O O O Hf O Hf Hf O O Hf Hf O O Hf O Hf Hf O Hf O Hf O Hf O O O O O Hf O O Hf O O O Hf O O O O O O O O O O O Hf O Hf Eu Nb Nb Nb O Eu Eu Nb O O O O O Eu O O O O O O O O O O", "tags": "110110010111001001101111011001000100010100000111100100100011011010001010111222122112212221121211222211121221122221121111221122121121211221221112111111111111111111111111", "positions_angstrom": [[3.817, 8.154, 10.468], [3.486, 6.85, 9.54], [6.627, 9.704, 5.22], [1.217, 0.542, 16.318], [1.497, 7.462, 18.101], [6.718, 4.893, 7.414], [4.509, 2.993, 8.127], [5.88, 2.911, 8.946], [7.6, 8.615, 7.512], [1.345, 1.824, 15.236], [8.918, 5.871, 14.142], [6.732, 10.22, 9.648], [5.556, 5.339, 5.077], [1.045, 4.351, 5.738], [3.96, 9.542, 9.599], [8.348, 3.036, 8.078], [1.243, 9.675, 5.351], [7.583, 4.284, 10.149], [1.117, 8.835, 11.689], [0.204, 8.68, 6.128], [5.146, 7.954, 11.373], [6.983, 0.196, 11.204], [1.158, 9.949, 12.908], [7.454, 9.234, 11.912], [4.457, 6.346, 7.197], [10.18, 0.084, 16.186], [7.642, 5.301, 13.393], [7.862, 9.688, 6.297], [9.864, 2.401, 6.041], [9.853, 3.058, 10.497], [4.021, 10.445, 8.237], [7.293, 3.114, 5.629], [2.915, 6.08, 5.104], [0.511, 2.336, 9.513], [3.371, 5.82, 8.259], [4.822, 3.277, 6.548], [7.117, 3.914, 8.658], [10.469, 0.925, 8.86], [1.555, 5.878, 5.993], [6.756, 7.783, 11.445], [3.652, 4.265, 8.677], [3.831, 10.454, 5.116], [1.917, 5.953, 7.575], [3.85, 1.557, 8.326], [6.113, 4.17, 6.076], [5.092, 0.646, 13.534], [7.195, 7.579, 9.884], [2.704, 8.3, 11.686], [5.622, 0.476, 12.012], [1.891, 1.73, 5.97], [5.171, 9.845, 7.255], [1.665, 2.078, 10.602], [8.015, 0.734, 6.786], [0.844, 2.901, 6.474], [8.345, 3.189, 11.128], [9.223, 9.119, 5.619], [2.683, 10.059, 7.401], [0.941, 3.118, 8.088], [0.017, 9.824, 9.054], [7.621, 8.932, 9.099], [2.395, 0.167, 5.915], [2.814, 3.378, 13.704], [0.023, 7.762, 12.058], [8.362, 2.306, 6.607], [1.069, 9.506, 10.22], [4.749, 7.971, 5.198], [0.517, 7.113, 5.736], [4.431, 6.442, 5.582], [9.091, 9.338, 9.591], [0.293, 8.938, 7.735], [7.841, 1.6, 11.235], [5.069, 9.499, 5.656], [0.264, 0.337, 20.341], [6.473, 2.053, 19.877], [0.944, 2.076, 19.667], [3.718, 9.111, 22.104], [4.835, 7.362, 22.392], [6.2, 0.36, 23.865], [2.459, 7.162, 20.212], [3.716, 5.616, 22.104], [4.833, 0.361, 22.39], [9.877, 7.316, 16.394], [5.09, 0.388, 20.181], [7.498, 9.105, 23.493], [3.718, 2.114, 22.102], [10.236, 7.286, 20.218], [8.968, 5.608, 22.104], [6.244, 2.106, 21.906], [8.643, 0.355, 23.915], [7.689, 5.739, 18.177], [8.996, 7.35, 18.392], [2.25, 9.11, 23.497], [1.1, 5.705, 19.791], [3.394, 3.863, 23.916], [7.617, 0.43, 19.479], [7.631, 8.891, 17.715], [8.642, 3.854, 23.914], [4.832, 3.864, 22.39], [8.647, 7.357, 23.921], [7.495, 2.105, 23.491], [8.9, 0.288, 17.737], [5.715, 1.919, 14.211], [7.566, 7.525, 19.911], [2.247, 2.112, 23.492], [3.659, 7.609, 18.574], [0.951, 3.862, 23.866], [8.969, 9.105, 22.103], [1.006, 8.957, 19.809], [1.447, 4.785, 15.928], [10.087, 7.357, 22.396], [10.083, 3.857, 22.391], [0.998, 9.1, 21.913], [7.498, 5.606, 23.493], [10.261, 5.578, 18.19], [6.378, 9.199, 19.608], [3.399, 7.364, 23.923], [3.67, 0.612, 18.263], [1.358, 7.523, 14.779], [2.209, 4.465, 18.71], [2.792, 9.515, 19.135], [6.246, 9.103, 21.909], [6.206, 7.357, 23.866], [4.008, 3.772, 18.456], [5.48, 2.208, 18.142], [6.201, 3.86, 23.864], [2.247, 5.612, 23.496], [1.502, 0.966, 17.887], [0.994, 2.105, 21.908], [5.054, 3.846, 20.24], [8.934, 4.007, 18.304], [6.245, 5.607, 21.908], [7.197, 0.594, 16.523], [0.995, 5.606, 21.91], [0.0, 3.865, 20.228], [4.326, 4.354, 16.151], [3.393, 0.363, 23.915], [8.967, 2.104, 22.1], [4.816, 5.703, 18.462], [0.956, 7.356, 23.871], [0.952, 0.362, 23.866], [9.945, 9.221, 18.543], [6.39, 5.744, 19.743], [4.153, 6.945, 14.003], [10.083, 0.356, 22.391], [6.266, 2.847, 15.976], [2.58, 3.348, 15.475], [6.667, 9.319, 15.938], [1.144, 6.652, 16.402], [7.151, 6.542, 12.386], [3.016, 8.954, 14.175], [1.775, 1.609, 12.679], [4.913, 6.168, 15.397], [9.708, 2.057, 18.467], [3.491, 0.549, 13.352], [5.274, 9.817, 14.579], [6.382, 5.009, 14.463], [5.092, 7.542, 20.156], [9.693, 7.805, 14.049], [8.102, 3.921, 12.571], [7.974, 9.008, 14.812], [5.01, 9.303, 18.007], [3.015, 2.093, 19.478], [8.151, 3.371, 16.688], [3.469, 2.198, 16.805], [2.445, 10.019, 16.054], [3.368, 6.922, 16.569], [7.564, 3.778, 19.78], [6.044, 7.438, 16.102]]}, "structure_after_r2SCAN": {"cell_angstrom": [10.5, 10.5, 29.0], "elements": "Si O O Si O O Si O O O O O O O O O O O Si Si O Si O O O O Si Si O O Si O O Si Si O Si O Si Si O O O O Si Si O O O O O O O Si Si O O O Si Si Si O O Si O O O Si O O O Si O Hf Hf O Hf O O O Hf O O Hf O O O O O O Hf Hf Hf O O O O Hf O Hf Hf O O Hf Hf O O Hf O Hf Hf O Hf O Hf O Hf O O O O O Hf O O Hf O O O Hf O O O O O O O O O O O Hf O Hf Eu Nb Nb Nb O Eu Eu Nb O O O O O Eu O O O O O O O O O O", "tags": "110110010111001001101111011001000100010100000111100100100011011010001010111222122112212221121211222211121221122221121111221122121121211221221112111111111111111111111111", "positions_angstrom": [[3.898, 8.145, 10.434], [3.528, 6.837, 9.54], [6.627, 9.704, 5.22], [1.421, 0.718, 16.111], [1.761, 7.768, 17.899], [6.718, 4.893, 7.414], [4.509, 2.993, 8.127], [5.881, 2.92, 8.954], [7.6, 8.615, 7.512], [1.536, 1.99, 15.031], [9.134, 5.957, 14.078], [6.833, 10.265, 9.565], [5.556, 5.339, 5.077], [1.045, 4.351, 5.738], [4.024, 9.532, 9.581], [8.348, 3.036, 8.078], [1.243, 9.675, 5.351], [7.612, 4.295, 10.138], [1.196, 8.85, 11.563], [0.204, 8.68, 6.128], [5.222, 7.968, 11.354], [7.053, 0.251, 11.112], [1.16, 9.918, 12.822], [7.509, 9.304, 11.857], [4.457, 6.346, 7.197], [10.35, 0.379, 15.97], [7.856, 5.388, 13.344], [7.862, 9.688, 6.297], [9.864, 2.401, 6.041], [9.923, 3.074, 10.483], [4.021, 10.445, 8.237], [7.293, 3.114, 5.629], [2.915, 6.08, 5.104], [0.53, 2.334, 9.47], [3.371, 5.82, 8.259], [4.822, 3.277, 6.548], [7.117, 3.914, 8.658], [10.425, 0.945, 8.827], [1.555, 5.878, 5.993], [6.834, 7.834, 11.426], [3.652, 4.265, 8.677], [3.831, 10.454, 5.116], [1.917, 5.953, 7.575], [3.85, 1.557, 8.326], [6.113, 4.17, 6.076], [5.136, 0.802, 13.321], [7.253, 7.595, 9.872], [2.775, 8.32, 11.624], [5.642, 0.54, 11.808], [1.891, 1.73, 5.97], [5.171, 9.845, 7.255], [1.744, 2.067, 10.468], [8.015, 0.734, 6.786], [0.844, 2.901, 6.474], [8.419, 3.226, 11.102], [9.223, 9.119, 5.619], [2.683, 10.059, 7.401], [0.941, 3.118, 8.088], [0.052, 9.852, 9.03], [7.693, 8.938, 9.083], [2.395, 0.167, 5.915], [3.003, 3.486, 13.423], [0.096, 7.751, 11.801], [8.362, 2.306, 6.607], [1.186, 9.596, 10.132], [4.749, 7.971, 5.198], [0.517, 7.113, 5.736], [4.431, 6.442, 5.582], [9.16, 9.316, 9.606], [0.293, 8.938, 7.735], [7.925, 1.64, 11.218], [5.069, 9.499, 5.656], [0.582, 0.668, 20.058], [6.787, 2.393, 19.586], [1.231, 2.391, 19.37], [4.056, 9.45, 21.786], [5.174, 7.702, 22.075], [6.539, 0.699, 23.547], [2.79, 7.499, 19.957], [4.055, 5.956, 21.786], [5.172, 0.701, 22.072], [10.143, 7.667, 16.198], [5.384, 0.726, 19.888], [7.837, 9.445, 23.175], [4.056, 2.453, 21.784], [10.548, 7.614, 19.926], [9.307, 5.948, 21.786], [6.583, 2.445, 21.588], [8.982, 0.695, 23.597], [8.056, 6.064, 17.928], [9.308, 7.698, 18.124], [2.589, 9.449, 23.179], [1.416, 6.06, 19.502], [3.732, 4.203, 23.598], [7.9, 0.764, 19.25], [7.915, 9.22, 17.522], [8.981, 4.194, 23.596], [5.171, 4.204, 22.072], [8.986, 7.697, 23.603], [7.834, 2.444, 23.173], [9.136, 0.611, 17.498], [5.762, 2.124, 13.896], [7.863, 7.846, 19.651], [2.586, 2.451, 23.174], [3.927, 7.947, 18.324], [1.29, 4.202, 23.548], [9.308, 9.445, 21.786], [1.311, 9.296, 19.505], [1.698, 4.897, 15.744], [10.426, 7.697, 22.078], [10.422, 4.196, 22.073], [1.337, 9.44, 21.595], [7.837, 5.946, 23.175], [10.605, 5.876, 17.86], [6.688, 9.512, 19.333], [3.738, 7.704, 23.605], [3.996, 0.939, 18.022], [1.537, 7.476, 14.491], [2.578, 4.914, 18.408], [3.107, 9.821, 18.844], [6.585, 9.443, 21.591], [6.544, 7.697, 23.549], [4.327, 4.127, 18.204], [5.724, 2.545, 17.909], [6.54, 4.2, 23.547], [2.586, 5.952, 23.178], [1.796, 1.226, 17.64], [1.333, 2.445, 21.59], [5.377, 4.223, 19.949], [9.249, 4.312, 18.003], [6.584, 5.947, 21.59], [7.423, 0.893, 16.314], [1.334, 5.945, 21.593], [0.338, 4.208, 19.915], [4.531, 4.521, 16.038], [3.732, 0.703, 23.597], [9.306, 2.444, 21.783], [5.202, 6.037, 18.1], [1.295, 7.696, 23.554], [1.291, 0.701, 23.548], [10.221, 9.569, 18.306], [6.729, 6.075, 19.439], [4.464, 6.986, 13.85], [10.422, 0.696, 22.073], [6.5, 3.0, 15.691], [2.844, 3.459, 15.21], [6.835, 9.598, 15.746], [1.391, 6.788, 16.226], [7.317, 6.636, 12.378], [3.196, 8.973, 14.008], [1.76, 1.664, 12.568], [5.193, 6.335, 15.337], [10.009, 2.365, 18.212], [3.543, 0.627, 13.172], [5.418, 10.026, 14.395], [6.616, 5.1, 14.422], [5.396, 7.863, 19.846], [9.844, 7.976, 13.853], [8.239, 3.986, 12.54], [8.175, 9.313, 14.614], [5.319, 9.635, 17.709], [3.287, 2.486, 19.143], [8.428, 3.614, 16.462], [3.851, 2.182, 16.375], [2.496, 10.07, 15.81], [3.564, 7.207, 16.341], [7.878, 4.086, 19.477], [6.344, 7.671, 15.946]]}, "run_times": ["melt and quench of 2 cells with the learned potential PET-MAD, 64 runs (168 atoms): 2,501 to 6,194 s each on 4 vCPUs (AMD EPYC, Intel Xeon).", "r²SCAN relaxation in VASP, 128 runs (168 atoms): 1,434 to 18,487 s each on 16 vCPUs (AMD EPYC, Intel Xeon).", "HSE06 single point in VASP, 4 runs (168 atoms): 1,682 to 2,807 s each on 16 vCPUs (AMD EPYC, Intel Xeon)."]}